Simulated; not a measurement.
{"formula": "MnPdPtO6", "space_group": "P-31c", "property": "band gap", "method": {"name": "HSE06, without phonons or spin–orbit coupling, but for the values that name the coupling", "program": "dft", "known_error": "In our tests on 44 magnetic insulators of 3d metals, HSE06 missed the measured gap, mostly an edge of absorption, by 0.7 eV on average, and was usually too wide."}, "notes": ["Whether the gap is direct is judged in the zone of the magnetic cell, which is twice as large as the crystal's primitive cell and folds its bands.", "HSE06 can hold up moments and open a false gap in a compound that is really a metal, as many with one d electron or a mixed valence are.", "That is with the moments along c, and is only an estimate, since a magnet's band edges may be other states in the two methods.", "The remaining notes are on the crystal's structure and ground state.", "r²SCAN can choose the wrong magnetic order, or give one to a crystal that really has none."], "caution": "The crystal's structure or ground state is in some doubt; see the notes after the results.", "values": {"band_gap_eV": 1.11, "gap_type": "indirect", "least_direct_gap_eV": 1.3, "band_gap_with_spin_orbit_eV": 1.11}, "structure": {"cell": {"a": 5.022, "c": 8.227}, "sites": [["Mn", "2b", 0, 0, 0], ["Pd", "2c", "1/3", "2/3", 0.25], ["Pt", "2d", "2/3", "1/3", 0.25], ["O", "12i", -0.0001, 0.3311, 0.6198]], "relaxed_in": "r²SCAN", "starting_structure": "a calculated one from the Alexandria database"}, "ground_state": {"method": "r²SCAN", "program": "dft", "energy_above_hull_meV_per_atom": 139, "band_gap_eV": 0.26, "band_gap_with_spin_orbit_eV": 0.26, "magnetic_order": "antiferromagnetic"}, "notes_on_the_results": {"notes": ["Spin–orbit coupling doesn't change the gap in r²SCAN on this structure, and so is taken not to change HSE06's.", "The coupling changes the ground state's gap by at most a third, and on average narrows its direct gaps by under a third of the least one, so the bands are taken not to be inverted by it.", "The remaining notes are on the crystal's structure and ground state.", "A non-collinear magnetic order, of which none was calculated, is likely to be lower.", "The ground state's band edges weren't searched for again with spin–orbit coupling, so its gap with that may be too wide."]}, "run_times": {"this_property": ["HSE06 single point with band energies (36 atoms, 24 k-points, bands at 7 k-points, spin-polarised): 3.7 min on 16 vCPUs (Intel Xeon)."]}}